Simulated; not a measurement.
{"formula": "LaPdIn2", "space_group": "Cmcm", "property": "vacancy", "of": {"defect": "La vacancy", "charge": 0}, "method": {"name": "r²SCAN supercell, relaxed in a fixed cell", "program": "dft", "known_error": "In 25 pure metals the vacancy's energy was 0.3 eV from the measured one on average and up to 1.1 eV off; no alloy or metallic compound was checked, and of magnetic compounds only two oxides, whose O vacancies were 0.3 and 0.9 eV too high."}, "notes": ["It is in a supercell of 48 atoms that repeats every 10.8 Å.", "In the compound the chemical potential of La is at most its element's, and wherever it is lower, the vacancy costs less by as much."], "caution": "The crystal's structure or ground state is in some doubt; see the notes after the results.", "structure": {"cell": {"a": 4.679, "b": 10.833, "c": 7.528}, "sites": [["La", "4c", 0, 0.0755, 0.25], ["Pd", "4c", 0, 0.7941, 0.25], ["In", "8f", 0, 0.3596, 0.0512]], "relaxed_in": "r²SCAN", "starting_structure": "a measured one from the Crystallography Open Database"}, "values": {"formation_energy_with_its_atom_put_in_its_element_eV": 2.56, "the_same_with_no_atom_moved_eV": 2.85, "element_as": "double hcp La (space group P6_3/mmc)", "change_of_net_moment_muB": 0.0}, "ground_state": {"method": "r²SCAN", "program": "dft", "energy_above_hull_meV_per_atom": 4, "magnetic_order": "none"}, "notes_on_the_results": {"notes": ["Relaxing moves the nearest atoms: 3 Pd by 0.06 Å outwards on average; 10 In by 0.01 to 0.21 Å inwards.", "A learned potential (PET-OMat) gave DFT its first guess, and found no other low minimum by pushing the atoms around this vacancy.", "The remaining notes are on the crystal's structure and ground state.", "Learned potentials relaxed some other structures of this formula and put them higher, and DFT didn't calculate them, so one may still be lower."]}, "run_times": {"this_property": ["The learned potential PET-OMat, relaxations of a supercell with a vacancy (47 atoms, 1 defect position): 29 s on 16 vCPUs (AMD EPYC).", "r²SCAN relaxation in a fixed cell (47 atoms, 16 k-points, 4 steps): 21 s on 16 vCPUs (AMD EPYC).", "r²SCAN relaxation in a fixed cell (48 atoms, 16 k-points, 4 steps): 91 s on 4 vCPUs (Intel Xeon 6975P-C).", "r²SCAN single point, 5 runs: from 14 s (8 atoms, 96 k-points) to 13 min (47 atoms, 16 k-points, spin-polarised) on 4 vCPUs, summing to 18 min.", "r²SCAN single point (47 atoms, 144 k-points): 2.3 min on 16 vCPUs (Intel Xeon).", "Together these used 2.1 vCPU-hours.", "Its runs, timed or not, include those on the perfect crystal, but not any shared ones behind its element's energy."]}}